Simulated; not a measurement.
{"series": "Knocking H, kicked with any ligands of its own, off bare Si(100), with buckled dimers (p(2×2)), along the normal, after a modification (6 in the cell, or 5.1 per nm²)", "what_changes": "the modifier, and with it the site", "about": "These values are gathered from the members' own records, and the series may have further members that aren't given here. A pair of members is compared in the methods that have both. The methods disagree on it if two put it in opposite orders, each by more than any stated margin, and it's otherwise too close to tell if one is within that margin. Signs are counted likewise. A percentage is null where the mean size is within the margin. Agreement between methods doesn't show that they're right.", "quantities": [{"quantity": "the least kick that takes it off, in eV", "methods_and_checks": ["Molecular dynamics in r²SCAN in VASP, on few k-points, with each threshold found to within 3%. Where surfaces are compared, each has one site, chosen for its few bonds to the host, and beside a foreign atom if any is. It needn't be the easiest site. A group's atoms all get the same velocity, and the threshold for a recoil of just one of them could be quite different. A sample was searched again in other functionals. Three thresholds in r²SCAN were checked against electron-beam damage. A threshold's largest part is the energy to free an atom, which was checked by 24 elements' cohesive energies, without zero-point or spin–orbit terms. In r²SCAN those are a mean of 0.36 eV (6%) off, and the differences between elements 0.51 eV (25%), of which 94% have the right sign. The three thresholds meet the marks that were set beforehand, but those differences miss theirs, of 20%, so a comparison between elemental solids is rough."], "members": [{"member": "added H: H from atom 73, with 1 bond to Si", "r²SCAN": 3.61}, {"member": "added HBr: H from atom 78, with 1 bond to Si", "r²SCAN": 3.83}, {"member": "added HCl: H from atom 81, with 1 bond to Si", "r²SCAN": 3.83}, {"member": "added HF: H from atom 73, with 1 bond to Si", "r²SCAN": 3.61, "PBEsol": 3.6, "RPBE": 3.42}]}, {"quantity": "the frozen removal energy, in eV", "methods_and_checks": ["In VASP, on few k-points. The energy to take the kicked atoms far away with every atom frozen, theirs and the slab's, as single points on the r²SCAN structure. The slab and the free atoms are each neutral, and each the lowest that a few starting spins led to. The other methods start from r²SCAN's electronic states, and only rVV10 has long-range dispersion. Nothing relaxes, so it's more than a desorption energy. It can't be measured."], "members": [{"member": "added H: H from atom 73, with 1 bond to Si", "r²SCAN": 3.51, "r²SCAN+rVV10": 3.52, "PBEsol": 3.51, "RPBE": 3.35, "HSE06": 3.49}, {"member": "added HBr: H from atom 78, with 1 bond to Si", "r²SCAN": 3.58, "r²SCAN+rVV10": 3.6, "PBEsol": 3.61, "RPBE": 3.41, "HSE06": 3.57}, {"member": "added HCl: H from atom 81, with 1 bond to Si", "r²SCAN": 3.6, "r²SCAN+rVV10": 3.61, "PBEsol": 3.63, "RPBE": 3.43, "HSE06": 3.59}, {"member": "added HF: H from atom 73, with 1 bond to Si", "r²SCAN": 3.51, "r²SCAN+rVV10": 3.52, "PBEsol": 3.51, "RPBE": 3.34, "HSE06": 3.49}], "agreement": {"margin": 0.1, "all methods": {"on_each_member's_sign": {"agree": 4, "disagree": 0}, "on_each_pair's_order": {"agree": 0, "disagree": 0, "too_close_to_tell": 6}}, "r²SCAN+rVV10 against r²SCAN": {"on_each_member's_sign": {"agree": 4, "disagree": 0}, "on_each_pair's_order": {"agree": 0, "disagree": 0, "too_close_to_tell": 6}, "mean_difference": 0.0125, "mean_absolute_difference_as_percent_of_the_mean_size": 0.4, "mean_absolute_difference_in_changes_between_members_as_percent_of_their_mean_size": null}, "PBEsol against r²SCAN": {"on_each_member's_sign": {"agree": 4, "disagree": 0}, "on_each_pair's_order": {"agree": 0, "disagree": 0, "too_close_to_tell": 6}, "mean_difference": 0.015, "mean_absolute_difference_as_percent_of_the_mean_size": 0.4, "mean_absolute_difference_in_changes_between_members_as_percent_of_their_mean_size": null}, "RPBE against r²SCAN": {"on_each_member's_sign": {"agree": 4, "disagree": 0}, "on_each_pair's_order": {"agree": 0, "disagree": 0, "too_close_to_tell": 6}, "mean_difference": -0.167, "mean_absolute_difference_as_percent_of_the_mean_size": 4.7, "mean_absolute_difference_in_changes_between_members_as_percent_of_their_mean_size": null}, "HSE06 against r²SCAN": {"on_each_member's_sign": {"agree": 4, "disagree": 0}, "on_each_pair's_order": {"agree": 0, "disagree": 0, "too_close_to_tell": 6}, "mean_difference": -0.015, "mean_absolute_difference_as_percent_of_the_mean_size": 0.4, "mean_absolute_difference_in_changes_between_members_as_percent_of_their_mean_size": null}}}]}